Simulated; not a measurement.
{"series": "HfI4*, on the clean faces of conductors", "what_changes": "the face", "about": "These values are gathered from the members' own records, and the series may have further members that aren't given here. A pair of members is compared in the methods that have both. The methods disagree on it if two put it in opposite orders, each by more than any stated margin, and it's otherwise too close to tell if one is within that margin. Signs are counted likewise. A percentage is null where the mean size is within the margin. Agreement between methods doesn't show that they're right.", "quantities": [{"quantity": "the energy of HfI4(g) → HfI4*, in eV", "methods_and_checks": ["Plane-wave PAW DFT. rev-vdW-DF2 made the structures and vibrations, from starts that learned potentials proposed, and r²SCAN+rVV10, optB88-vdW and RPBE are single points on those structures. optB88-vdW is close kin to rev-vdW-DF2, so their agreement shows little, and RPBE has no dispersion, so it binds large fragments too weakly. A star marks what is adsorbed. Each fragment is alone in its cell on a clean face, where a film that grows is crowded and rough. Energies are electronic, with no zero-point energy unless they say so. Against 9 binding energies of H, O and small molecules on Ru, Rh and Ir, derived from measurements, the mean absolute error was 0.33 eV (29% of the mean size) in rev-vdW-DF2, 0.49 (43%) in r²SCAN+rVV10, 0.33 (29%) in optB88-vdW and 0.29 (25%) in RPBE. In rev-vdW-DF2, all of them were too strong. RPBE's error is mostly that of NH₃ and two alkanes, which it binds too weakly or not at all. In rev-vdW-DF2, 7 differences between them of over 0.2 eV (0.61 on average) were 25% off, and 100% had the right sign. So rev-vdW-DF2 missed our pass mark (0.2 eV and 25%, with differences under 50% off and 85% right in sign). Trends between faces are barely tested. No measured case had a halogen, a precursor or a large ligand, or was on Mo or a compound. In all 26 whole reactions that were checked against tabulated enthalpies (of metal halides, carbonyls and RuO₄), all four methods put the way from the gaseous precursor to the film too far uphill, by a mean 1.6 to 1.9 eV a molecule (47% to 57% of the mean size). Their spread doesn't show this error, and how it's shared among the steps is unknown."], "members": [{"member": "HfN(100)", "rev-vdW-DF2": -4.8, "r²SCAN+rVV10": -5.5, "optB88-vdW": -4.97, "RPBE": -2.73}, {"member": "HfSi(210)", "rev-vdW-DF2": -3.42, "r²SCAN+rVV10": -3.56, "optB88-vdW": -3.4, "RPBE": -1.46}], "agreement": {"margin": 0.05, "all methods but RPBE": {"on_each_member's_sign": {"agree": 2, "disagree": 0}, "on_each_pair's_order": {"agree": 1, "disagree": 0}}, "all methods": {"on_each_member's_sign": {"agree": 2, "disagree": 0}, "on_each_pair's_order": {"agree": 1, "disagree": 0}}, "r²SCAN+rVV10 against rev-vdW-DF2": {"on_each_member's_sign": {"agree": 2, "disagree": 0}, "on_each_pair's_order": {"agree": 1, "disagree": 0}, "mean_difference": -0.42, "mean_absolute_difference_as_percent_of_the_mean_size": 10.2, "mean_absolute_difference_in_changes_between_members_as_percent_of_their_mean_size": 40.6}, "optB88-vdW against rev-vdW-DF2": {"on_each_member's_sign": {"agree": 2, "disagree": 0}, "on_each_pair's_order": {"agree": 1, "disagree": 0}, "mean_difference": -0.075, "mean_absolute_difference_as_percent_of_the_mean_size": 2.3, "mean_absolute_difference_in_changes_between_members_as_percent_of_their_mean_size": 13.8}, "RPBE against rev-vdW-DF2": {"on_each_member's_sign": {"agree": 2, "disagree": 0}, "on_each_pair's_order": {"agree": 1, "disagree": 0}, "mean_difference": 2.01, "mean_absolute_difference_as_percent_of_the_mean_size": 49.0, "mean_absolute_difference_in_changes_between_members_as_percent_of_their_mean_size": 8.0}}}]}